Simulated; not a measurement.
{"property": "binding of a point defect to a dislocation", "host": "SiC", "host_structure": "zinc-blende", "dislocation": "90° Shockley partial", "burgers_vector": "1/6⟨112⟩, 1.78 Å long", "line": "⟨110⟩", "glide_plane": "{111}", "core": "Si core", "form": "glide set, with the double-period reconstruction", "defect": "Cu in place of Si", "series": ["Substitutes for Si, and its vacancy, at the 90° Shockley partial (Si core; double period) in 3C-SiC, by defect", "Cu in place of Si at the dislocations of 3C-SiC, by dislocation"], "definition": "The defect's energy in the perfect crystal less that at its best place found at the core, each over the same cell without it, so that a positive value means attraction. The defect is defined by the atoms added and removed, and may take any shape. The main value has the Fermi level at the middle of each method's own gap, and on each side the charge that HSE06 makes stable there, among those found. The cores' own bands keep their filling.", "cell": "A periodic cell of 576 atoms, 12.3 Å long along the line, has two straight dislocations of opposite sign, joined by a ribbon of intrinsic stacking fault. Each lies 15 Å from the nearest other, and the cell was strained to cancel its mean stress, except along the line. The two cores are chemically unlike. One dislocation takes the defect.", "method": "Plane-wave PAW DFT in our DFT code, at 0 K, with no vibrations or spin–orbit coupling. Every run has a cutoff of 330 eV (the middle of its fade, and below the program's default for many elements) and Gaussian smearing of 0.01 eV. r²SCAN relaxed the structures, at its own lattice. The values in HSE06 and a dielectric-dependent r²SCAN hybrid (15.3% exact exchange, which is 1/ε∞ in r²SCAN) are single points on those. Each supercell's energy follows our DFT code's search for lower electronic states, magnetic ones included. The reference is a perfect supercell of 576 atoms with the same length along the line. Forces are under 0.02 eV/Å, at the k-point (¼, ¼, ¼). Charged cells have Kumagai and Oba's correction, with r²SCAN's static permittivity (a mean of 9.8), and the two cells are aligned by the potential at the atoms farthest from the cores. A charge counts only where our own test finds its carriers bound to the defect, and not spread through the cell or along a core. A carrier that only a hybrid's own relaxation would trap is missed.", "search": "At the core the learned potential PET-MAD made 64 relaxations, from unlike sites and from random leaps. At each charge of the main search another learned potential relaxed 44 starts. DFT relaxed 24 structures: the lowest of those and some sites picked for their strain or bonding, and at other charges its own lowest and some with a bond opened. The perfect crystal was searched likewise, with 9 in DFT.", "known_errors": "This kind of calculation missed its small check against measurements. In Si, r²SCAN binds neutral O 44% and neutral B 90% more strongly than measured, and neutral Au 53% more weakly, though measurements average over sites. A weaker check of sites, mostly against images of nitride alloys, passed with 9 of 10: in eight cases in GaN, AlN and diamond (four from one experiment) r²SCAN puts the solute on the observed side of the core, as its size alone would, and in GaN it picks the dislocation that gathers more Al, but not the one that gathers more Mg. Binding energies in other hosts, and the charge levels, are unchecked. In 15 repeats, a cell with 1.8 times the atoms changed r²SCAN's binding by 0.025 eV (3%) on average, and by up to 0.08 eV (20%) for a charged dopant in GaAs. In 5, a longer line changed it by 0.016 eV (1%) on average. In 29 random cases, two searches from different seeds, one twice as wide and neither with exchanges of atoms, gave main values within 0.05 eV in 25. For a vacancy and an interstitial in SiC they differed by 0.6 and 0.7 eV (19 and 66%). In 6 cases the energy at some charge differed by over 0.1 eV, so the other charges and the levels are less sure. On 67 bindings in 14 semiconductors, r²SCAN in VASP differed by 0.024 eV (2%) on average, and at most by 0.18 eV (43%), for Cu in InP. That leaves out five in which VASP ended in another spin state, and those in which it gave no value. In 58 tests of r²SCAN, PBEsol and RPBE on small cells, these settings gave forces within 0.5% of those at 600 eV with the default cores.", "charge": {"at_the_core": 0, "in_the_perfect_crystal": 0}, "binding_energy_eV": {"r²SCAN": 2.74, "HSE06": 2.92, "dielectric-dependent r²SCAN hybrid": 2.86}, "agreement": "All find attraction. They span 0.18 eV, or 6% of their mean size.", "by_charge": {"+3": {"r²SCAN at the core": "3 C at 1.90–1.97 Å, 0.0 μB, but not stable while the clean core is neutral, so the core itself may hold these carriers", "r²SCAN in the perfect crystal": "leaves holes in a band"}, "+2": {"r²SCAN at the core": "3 C at 1.91–1.98 Å, 1.0 μB", "r²SCAN in the perfect crystal": "4 C at 1.98–2.00 Å, 1.0 μB, and metastable, as freeing carriers to a band gains 0.16 eV"}, "+1": {"r²SCAN at the core": "3 C at 1.90–1.99 Å, 0.0 μB", "r²SCAN in the perfect crystal": "4 C at 1.99–2.01 Å, 2.0 μB", "binding_eV": {"r²SCAN": 3.33, "HSE06": 3.7}}, "0": {"r²SCAN at the core": "3 C at 1.91–2.00 Å, 1.0 μB", "r²SCAN in the perfect crystal": "4 C at 2.00–2.01 Å, 3.0 μB", "binding_eV": {"r²SCAN": 2.74, "HSE06": 2.92}}, "−1": {"r²SCAN at the core": "3 C at 1.92–2.02 Å, 0.0 μB", "r²SCAN in the perfect crystal": "4 C at 2.01 Å, 2.0 μB", "binding_eV": {"r²SCAN": 2.46, "HSE06": 2.64}}, "−2": {"r²SCAN at the core": "not calculated", "r²SCAN in the perfect crystal": "4 C at 2.02 Å, 1.0 μB"}, "−3": {"r²SCAN at the core": "not calculated", "r²SCAN in the perfect crystal": "4 C at 2.03 Å, 0.0 μB, and metastable, as freeing carriers to a band gains 0.52 eV"}}, "charge_levels": {"about": "Transitions between the charges that count, in eV above the perfect crystal's valence edge, so with no shallow, hydrogen-like ones. HSE06 has only the charges that r²SCAN makes stable in or near its gap, at the core or in the crystal. The core's are given only within the window in which the clean core stays neutral, as judged by the clean array's bands and by opening a bond to trap two carriers.", "r²SCAN": {"crystal's_gap": 1.72, "in_the_perfect_crystal": {"+1/0": 0.08, "0/−1": 1.1, "−1/−2": 1.68}, "window": [0.52, 1.72], "at_the_core": {"+1/0": 0.67, "0/−1": 1.37}, "binding_eV_with_the_Fermi_level_at_the_window's_ends": [2.88, 2.42]}, "HSE06": {"crystal's_gap": 2.23, "in_the_perfect_crystal": {"+1/0": 0.16, "0/−1": 1.39, "−1/−2": 1.93}, "window": [0.64, 2.23], "at_the_core": {"+2/0": 0.96, "0/−1": 1.67}, "binding_eV_with_the_Fermi_level_at_the_window's_ends": [3.57, 2.33]}}, "by_place": {"about": "r²SCAN's binding at each unlike place that it relaxed, with the charge −1 there and in the perfect crystal.", "columns": ["x from the core's middle (Å)", "y", "the clean site's volume (% over the crystal's)", "nearest atoms", "binding (eV)"], "rows": [[-0.1, 0.7, 11.7, "3 C at 1.92–2.02 Å, with 0 μB, for 2 in the crystal", 2.46], [-0.6, 0.7, 10.9, "3 C + 1 Si at 1.92–2.44 Å, with 0 μB, for 2 in the crystal", 2.45], [2.1, 0.7, 13.9, "3 C + 1 Si at 1.96–2.30 Å, with 0 μB, for 2 in the crystal", 2.37], [6.8, -6.9, 0.2, "4 C at 1.99–2.03 Å", 0.05, "between the dislocations"], [-1.1, 3.2, -5.2, "4 C at 1.96–2.00 Å", -0.16]]}, "structures_in_r²SCAN": {"about": "Of the main states. Atoms are given in Å from the guest, with z along the line, and at the core y normal to {111}. The crystal's nearest neighbours are 1.89 Å apart. A Löwdin charge depends on its basis, and suits only a comparison of the two places.", "clean_core": {"period_ang": 6.16, "in_6.16_ang_of_line": {"rings_of_3_4_5_or_7_atoms": {"5": 4, "7": 8}, "atoms_without_their_four_usual_neighbours": {"Si bonded to 3 C and 1 Si": 4}}, "shortest_and_longest_bonds_ang": {"Si–C": [1.84, 2.04], "Si–Si": [2.34, 2.34]}, "least_and_greatest_bond_angle_deg": [94, 134]}, "at_the_core": {"ang_from_the_core's_middle": 0.7, "side": "the extra half-plane's (compressed)", "clean_site's_Voronoi_volume_percent_over_the_crystal's": 11.7, "clean_site's_neighbours": {"C": 3, "Si": 1}, "electron's_potential_energy_at_the_clean_site_over_the_far_atoms'_eV": 0.21, "nearest_atoms": "3 C at 1.91–2.00 Å", "ang_off_its_site": 0.21, "host_atoms_that_moved_over_0.3_bonds": 0, "Lowdin_charge_e": 0.97, "moment_added_to_the_cell_muB": 1.0, "guest's_Hirshfeld_moment_muB": 0.27, "atoms": ["Cu 0.00 0.00 0.00", "C -0.68 -0.73 -1.63", "C 0.45 -0.74 1.80", "C -0.23 1.97 0.23", "Si 2.22 0.06 -1.26", "Si 2.15 -0.06 1.81", "Si -2.52 -0.04 -1.27", "Si -0.30 -2.55 -1.37", "Si 1.50 2.50 0.26", "Si -1.06 2.50 -1.33", "C 2.95 -0.71 0.25", "Si -0.07 -2.53 1.75", "Si -0.55 0.10 3.04", "C 0.74 -3.17 0.17", "Si -2.62 0.08 1.93", "C 2.34 1.88 -1.30", "Si -1.08 2.54 1.75", "Si -0.54 0.10 -3.28", "C -3.28 -0.67 0.31"]}, "in_the_perfect_crystal": {"nearest_atoms": "4 C at 2.00–2.01 Å", "ang_off_its_site": 0.0, "host_atoms_that_moved_over_0.3_bonds": 0, "Lowdin_charge_e": 1.11, "moment_added_to_the_cell_muB": 3.0, "guest's_Hirshfeld_moment_muB": 0.74, "relaxation_volume_from_the_cell's_pressure_ang3": 3.1, "atoms": ["Cu 0.00 0.00 0.00", "C 0.95 -0.67 1.64", "C 0.95 -0.67 -1.64", "C -1.89 -0.67 0.00", "C 0.00 2.01 0.00", "Si -0.01 0.00 3.09", "Si -0.01 0.00 -3.09", "Si 2.68 0.00 1.54", "Si 1.79 2.52 0.00", "Si 0.89 -2.53 1.54", "Si -1.78 -2.53 0.00", "Si 2.68 0.00 -1.54", "Si 0.89 -2.53 -1.54", "Si -0.90 2.52 1.55", "Si -2.67 0.00 1.55", "Si -0.90 2.52 -1.55", "Si -2.67 0.00 -1.55"]}}, "run_times": ["r²SCAN relaxation of the host alone in the dipole's cell, with a search for lower electronic states, in our DFT code (576 atoms): 19 s on one H100.", "a search of a defect's sites and shapes, with the learned potential PET-MAD, 2 runs (576 atoms): 237 to 328 s each on 16 vCPUs (AMD EPYC).", "r²SCAN relaxation of the defect in the dipole's cell, with a search for lower electronic states, in our DFT code, 24 runs (576 atoms): 31 to 220 s each on one H100.", "relaxations with a learned potential, and not DFT, 12 runs (576 atoms): 5 to 11 s each on one shared H100.", "r²SCAN relaxation of the host after the guest has left, in the dipole's cell, with a search for lower electronic states, in our DFT code, 2 runs (576 atoms): 19 to 22 s each on one H100.", "HSE06 single point of the defect in the dipole's cell, with a search for lower electronic states, in our DFT code, 5 runs (576 atoms): 37 to 42 s each on one H100.", "HSE06 single point of the host alone in the dipole's cell, with a search for lower electronic states, in our DFT code (576 atoms): 29 s on one H100.", "r²SCAN relaxation of carriers that the clean core traps, in the dipole's cell, with a search for lower electronic states, in our DFT code, 2 runs (576 atoms): 20 to 21 s each on one H100.", "HSE06 single point of carriers that the clean core traps, in the dipole's cell, with a search for lower electronic states, in our DFT code (576 atoms): 29 s on one H100.", "dielectric-dependent r²SCAN hybrid single point of the defect in the dipole's cell, with a search for lower electronic states, in our DFT code (576 atoms): 53 s on one H100.", "dielectric-dependent r²SCAN hybrid single point of the host alone in the dipole's cell, with a search for lower electronic states, in our DFT code (576 atoms): 43 s on one H100.", "r²SCAN relaxation of the host alone in the perfect supercell, with a search for lower electronic states, in our DFT code (576 atoms): 245 s on 16 vCPUs (AMD EPYC).", "r²SCAN relaxation of the defect in the perfect supercell, with a search for lower electronic states, in our DFT code, 9 runs (576 atoms): 33 to 216 s each on one H100.", "HSE06 single point of the defect in the perfect supercell, with a search for lower electronic states, in our DFT code, 5 runs (576 atoms): 35 to 96 s each on one H100.", "HSE06 single point of the host alone in the perfect supercell, with a search for lower electronic states, in our DFT code (576 atoms): 29 s on one H200.", "dielectric-dependent r²SCAN hybrid single point of the defect in the perfect supercell, with a search for lower electronic states, in our DFT code (576 atoms): 46 s on one H100.", "dielectric-dependent r²SCAN hybrid single point of the host alone in the perfect supercell, with a search for lower electronic states, in our DFT code (576 atoms): 36 s on one H200."]}